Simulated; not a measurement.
{"formula": "ScMgZrRu", "space_group": "P4mm", "property": "relaxed structure and formation energy", "method": {"name": "r²SCAN", "program": "dft", "known_error": "On alloys and other crystals with few anions or none in our tests, it missed measured formation enthalpies by 0.05 eV per atom and volumes by 1.5% on average. Its competing phases and elements may have used any of our builds. Put on one zero, their energies agreed within 0.13 meV per atom in nine of ten, but about one magnetic run in fifty ended in another state."}, "notes": ["A learned potential took the relaxation's first steps, and DFT finished it. No distortion of lower symmetry was looked for, except any that an order of spins or orbitals brings, so the crystal may be unstable against one.", "The hull is built from a list of measured and predicted phases of these elements, in the same method. Most of those were relaxed by a learned potential and then loosely by DFT, which in a few left the potential's cell as it was.", "In our tests the cohesive energies of 22 transition metals missed by 0.4 eV per atom on average, and a compound carries its elements' errors in proportion.", "The states at the Fermi level are averaged over about 0.1 eV.", "Our list of phases has no other structure of this formula, so none was compared.", "r²SCAN can give a metal moments that are too large, or that the real one lacks, and can choose the wrong order."], "caution": "Some of these results are doubtful; see the notes after them.", "values": {"formation_energy_eV_per_atom": -0.346, "energy_above_hull_meV_per_atom": 58, "cohesive_energy_eV_per_atom": 4.78, "band_gap_eV": 0.0, "states_at_fermi_level_per_eV_per_atom": 0.45, "unenhanced_sommerfeld_coefficient_mJ_per_K2_per_mol_of_atoms": 1.07, "density_g_per_cm3": 5.44, "volume_Å3_per_atom": 19.98, "magnetic_order": "antiferromagnetic", "kind_of_order_is_decided_in_this_method": false, "net_moment_μB_per_formula_unit": 0.0, "dimensions_of_bonding": 3, "is_polar": true, "nearest_neighbours_Å": {"Sc–Ru": 2.78, "Zr–Ru": 2.8, "Mg–Zr": 3.16}, "neighbours": {"Sc": "4 Ru at 2.78 Å, 1 Zr at 3.15 Å, 4 Mg at 3.19 Å and 4 Sc at 3.26 Å", "Mg": "4 Zr at 3.16 Å, 4 Sc at 3.19 Å and 4 Mg at 3.26 Å [cuboctahedron]", "Zr": "4 Ru at 2.80 Å, 1 Sc at 3.15 Å, 4 Mg at 3.16 Å and 4 Zr at 3.26 Å", "Ru": "4 Sc at 2.78 Å, 4 Zr at 2.80 Å and 4 Ru at 3.26 Å"}, "shortest_distances_of_other_pairs_Å": {"Mg–Ru": 3.75}, "lowest_mixture_of_other_formulas": [{"formula": "ScMg2Zr", "space_group": "P4mm", "share_of_atoms": 0.375, "formation_energy_eV_per_atom": -0.057, "structure_is_from": "Alexandria"}, {"formula": "ScZr5Ru6", "space_group": "Cmmm", "share_of_atoms": 0.375, "formation_energy_eV_per_atom": -0.735, "structure_is_from": "Alexandria"}, {"formula": "Sc2MgRu", "space_group": "P4/mmm", "share_of_atoms": 0.25, "formation_energy_eV_per_atom": -0.425, "structure_is_from": "the Materials Project"}], "energy_above_that_mixture_meV_per_atom": 58}, "structure": {"cell": {"a": 3.257, "c": 7.532}, "sites": [["Sc", "1a", 0, 0, 0], ["Mg", "1b", 0.5, 0.5, 0.2939], ["Zr", "1a", 0, 0, 0.5819], ["Ru", "1b", 0.5, 0.5, 0.7922]], "relaxed_in": "r²SCAN", "before_relaxation": {"source": "a calculated one from the Alexandria database", "space_group": "P4mm", "cell": {"a": 3.283, "c": 7.436}, "sites": [["Sc", "1a", 0, 0, 0], ["Mg", "1b", 0.5, 0.5, 0.288], ["Zr", "1a", 0, 0, 0.5751], ["Ru", "1b", 0.5, 0.5, 0.7858]]}}, "notes_on_the_results": {"notes": ["The formation energy is relative to hcp Sc (ferromagnetic in r²SCAN, unlike the real metal; the moments lower that metal by about 40 meV per Sc atom), hcp Mg, ω-Zr (lower in r²SCAN than its usual form) and hcp Ru.", "The magnetic order is undecided, since the lowest states are too close to rank with confidence."]}, "run_times": {"relaxation_and_ground_state": ["The learned potential PET-MAD, first guess at the structure, which DFT may not use (4 atoms): 11 s on 4 vCPUs (AMD EPYC).", "r²SCAN single point, 10 runs: from 6 s (4 atoms, 384 k-points, light settings) to 59 s (8 atoms, 256 k-points, spin-polarised, light settings) on 4 vCPUs (AMD EPYC), summing to 3.9 min.", "r²SCAN single point (8 atoms, 1,350 k-points, spin-polarised): 20 s on 16 vCPUs (AMD EPYC).", "r²SCAN relaxation (4 atoms, 486 k-points, spin-polarised, 7 steps): 33 s on 4 vCPUs (AMD EPYC).", "r²SCAN relaxation (4 atoms, 2,700 k-points, spin-polarised, 6 steps): 29 s on 16 vCPUs (AMD EPYC).", "r²SCAN single point with band energies (8 atoms, 1,350 k-points, bands at 141 k-points, spin-polarised): 22 s on 16 vCPUs (AMD EPYC).", "Together these used 37 vCPU-minutes."]}}